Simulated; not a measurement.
{"film": "amorphous InGaZnO₄", "defect": "one added H", "series": "Added H atoms in amorphous InGaZnO₄, from site to site", "method": "Plane-wave PAW DFT in our DFT code, at the one k-point (¼, ¼, ¼) and at the film's own fixed lattice. r²SCAN found the structures, with the middle of a smooth cutoff at 330 eV in the searches and then at 540 eV. HSE06, DD-PBE0 and HISS are single points at those structures, at 510 eV. DD-PBE0 has 1/ε∞ = 0.276 of exact exchange, by the film's calculated ε∞, and HISS is a double range-separated hybrid. An even number of electrons was relaxed without spin, and then tested for a lower magnetic state in r²SCAN, but in the hybrids only at saddles with a narrow gap. \"HSE06, relaxed\" is no single point, but has each structure converged again in HSE06. At each charge DFT relaxed starting structures about the site, and for a full shell that stayed there a learned potential proposed more. The lowest form at the site was taken, which needn't be the lowest in the cell. Where hops were searched, it then settled, step by step, into any lower minimum that it reaches with its electrons kept, either over less than 0.2 eV or, if that minimum is no hop away, by a way no higher than its lowest hop. Values are for the settled form unless they say otherwise. H was searched throughout one sphere, of radius 3.5 Å about an O, so its forms lie at different places. At +1 it's a hydroxyl. At −1 it was searched as H⁻ on metal, and separately as a hydroxyl beside two electrons that metals trap within 4.2 Å of the H, and a level takes the lower of those in each method unless it says otherwise. That second search mostly began by drawing two metals together as the O between them made way. It had no learned potential, hops or settling, so how fast its form arises is unknown, and charge 0 wasn't started from it. A formation energy has the Fermi level at the conduction edge, counts O from ½O₂ and H from ½H₂ at rest, and has Kumagai and Oba's correction for a charge's images. A level (q/q′) is the Fermi level at which those charges tie. Levels are counted from the same method's conduction edge in the perfect cell, with its atoms at rest, so a negative one is in the gap and a positive one in the band. That edge is at Γ, from a 2×2×2 mesh. Electrons that spread over more than a quarter of the atoms are the band's, and give no value. Atoms' shares and charges, lengths and harmonic wavenumbers are r²SCAN's. A free energy adds the ideal gas and three modes for each atom that comes or goes, and no other change in the film's vibrations or edges. To see whether the glass itself had relaxed, each full shell's form was undone, with any missing O put back in the best of up to 25 holes. A form one hop away wasn't, and may include such a gain. It's the end of one of the lowest few hops, and others may end lower. In, Ga and Zn count as bonded to O within 2.65, 2.35 and 2.5 Å, and to H within 2.45, 2.2 and 2.25. A bond to O is broken or made if it passes that by 0.15 Å on both sides. Coordinates are in Å from the O, the vacant site, the H or the middle of two H.", "film's_making": "The film is modelled by 8 cubic, periodic and stoichiometric cells of 168 atoms, with no surface and no hydrogen of their own. A learned potential cooled each from a melt, at 10 K/ps from 1,900 to 700 K, at no pressure. r²SCAN relaxed the cells to zero pressure, though a cube keeps a shear stress of about 1 GPa, and aged them: it put a vacancy (neutral, and +2) or a proton at each O, or a hydride beside each metal atom, relaxed, undid that and relaxed again, and kept any form that was over 0.04 eV lower with no O–O or metal–metal bond. A wider search can still find lower ones. A sputtered or ALD film isn't made so, and its structure may differ.", "known_errors": "At 34 sites r²SCAN's search was repeated with twice the effort and another seed. Of their 60 forms, 49 kept their energy within 0.05 eV. Seven came out lower, by up to 0.4 eV (about 30% of r²SCAN's gap), and four higher, by up to 0.75. Forms in five compositions were relaxed again in cells eight times as large, in r²SCAN at the lower cutoff and with no new search. Some bare vacancies then gave their electrons to the band, and fell by 0.4 to 1.5 eV (30% of r²SCAN's gap or more), so the small cell can hold forms that a film wouldn't. They were all three neutral ones whose filled level lay within 0.3 eV of the conduction edge, three of 13 from there to 0.7, and seven of nine at +1 within 0.6, but none of 13 deeper forms. With electrons kept at the defect, 39 levels moved by 0.05 eV (root mean square; 4% of that gap), and 81 formation energies by 0.06, but 20 others, in which more than five atoms move over 0.5 Å, by 0.18 (15%). At the same structures, 16 r²SCAN levels differed in VASP by 0.04 eV, and 40 formation energies by 0.07 (root mean squares; 3 and 5% of the gap). From each method's conduction edge, 29 levels lay on average 0.57 eV higher in r²SCAN than in the RPA with G₀W₀'s edge, and 0.40 higher in HSE06 (19 and 14% of G₀W₀'s gap). DD-PBE0's and HISS's differed from the RPA's by 2 and 5% of it (root mean squares), though their gaps are 17% wider. Those tests were made before the hydroxyl was searched at −1. With about twice the starts its energy stayed within 0.05 eV at 17 of 24 sites, fell at six, by up to 0.3 eV (about 25% of r²SCAN's gap), and rose at one, by 0.4. A site then also starts from the whole cell's other minima, which lowered about one in eight, by a median of 0.3 eV and up to 1.2. Others may be missed by as much. In cells eight times as large, 20 forms with two electrons trapped beside one H were relaxed again too. Five of the nine whose filled level lay over r²SCAN's conduction edge or within 0.3 eV of it gave them to the band, but none of 11 deeper ones. With their electrons kept, their levels moved by 0.05 eV (root mean square; 3% of r²SCAN's gap). With the hydroxyl, 13 r²SCAN levels differed in VASP by 0.02 eV (2% of the gap), and 11 lay on average 0.57 eV over the RPA's, HSE06's 0.36 over, DD-PBE0's 0.04 under and HISS's 0.06 over (19, 12, 1 and 2% of G₀W₀'s gap). The correction for images puts its whole charge at the H, which by a model of two point charges lowers its level by about 0.02 eV.", "lab_check": "We found no measured thermodynamic level or formation energy of this defect in an amorphous film, so those and their trends with composition are unchecked. r²SCAN and HSE06 make H a shallow donor in crystalline ZnO, In₂O₃ and β-Ga₂O₃, as H or muonium is observed to be, while DD-PBE0 and HISS put its (+1/−1) level 0.3 eV under β-Ga₂O₃'s conduction edge. In dense amorphous InGaZnO₄ each method makes the lowest H⁺ stabler than the lowest H⁻ up to the conduction edge, in all eight cells, and in HSE06 no neutral atom was stable at any of 58 sites, as measured carriers and muons imply. A hydroxyl beside two trapped electrons, which was searched after that check, is stabler than the cell's lowest H⁺ at the edge in one of them in DD-PBE0 and HISS, and in none in r²SCAN or HSE06. With no bar set, H⁻'s filled level there (at the 50 or so sites where it stood out from the valence band) was on average 27% shallower in HSE06 than a measured state that grows with H but may be OH's, and 3 to 6% deeper in HISS and DD-PBE0. Five of hydrogen's harmonic wavenumbers in crystalline ZnO and In₂O₃ were 5.3% from measured ones in r²SCAN (root mean square, with the stretches' anharmonicity taken out), which just misses our bar of 5%. HSE06's gap of amorphous InGaZnO₄ is 21% under measured ones, and DD-PBE0's and HISS's are 8 to 9% over.", "cell": {"atoms": "In24 Ga24 Zn24 O96", "side_Å": 12.93, "film's_density_g/cm³": 5.84}, "site": "cell 2, site 148, an O that was chosen at random, apart from its cell's others", "cell's_gap_eV": {"r²SCAN": 1.43, "HSE06": 2.58, "DD-PBE0": 3.53, "HISS": 3.49, "HSE06, relaxed": 2.64}, "calculated_static_permittivity_in_the_correction": 13.1, "charges": [{"charge": "+1", "starting_structures": "54, of which 14 went to another place or bonding", "hydrogen_is": "a hydroxyl", "hydrogen": [{"nearest_O_Å": 0.982, "next_O_Å": 1.86, "between_those_O_Å": 2.83, "nearest_O's_metals": "Ga at 2.00 Å (5 O), In at 2.28 Å (5 O)", "Bader_charge_e": 0.6}], "from_the_chosen_site_Å": 4.77, "film's_change": {"furthest_move": "O by 1.53 Å", "move_over_0.5_Å": "2 O and 1 Zn", "bonds_broken": "1 Ga–O and 2 Zn–O", "bonds_made": "1 Ga–O"}, "atoms_within_3.5_Å_xyz": "H 0.00 0.00 0.00; O 0.73 0.45 -0.48; O -1.53 -0.90 0.57; Ga 0.45 -0.19 -2.36; O -0.01 -1.94 -1.63; In 1.73 1.28 1.40; O 0.88 -0.27 2.52; Ga -2.76 0.51 0.06; Ga -1.56 -2.32 -0.60; O 0.05 2.40 1.56; Zn 0.50 -2.03 2.11; O -2.12 1.84 -0.96; Zn -0.79 2.94 -0.06; Zn 1.84 -2.47 -1.06; O 2.27 -0.79 -2.29; O 0.04 1.48 -3.04; O 1.10 -3.19 0.61", "H's_wavenumbers_cm⁻¹": [3389, 1133, 706], "formation_energy_eV": {"r²SCAN": -0.72, "HSE06": -0.57, "DD-PBE0": -0.19, "HISS": -0.36, "HSE06, relaxed": -0.53}, "of_which_the_images'_correction_in_r²SCAN_eV": 0.12}, {"charge": "0", "searched_without": "any start from the hydroxyl beside trapped electrons, which with one electron may be a form too, and the lowest", "starting_structures": "2, of which 2 gave electrons to the conduction band", "no_form": "r²SCAN found none here, and the hybrids weren't tried."}, {"charge": "−1", "searched_as": "H⁻ on metal", "starting_structures": "45, of which 12 went to another place or bonding and 3 gave electrons to the conduction band", "hydrogen_is": "H on metal", "hydrogen": [{"nearest_O_Å": 2.619, "its_metals": "Zn at 1.75 Å (3 O), In at 2.10 Å (5 O)", "Bader_charge_e": -0.49}], "from_the_chosen_site_Å": 2.85, "film's_change": {"furthest_move": "O by 1.47 Å", "move_over_0.5_Å": "1 O and 1 Zn", "bonds_broken": "2 Zn–O", "bonds_made": "1 Ga–O"}, "atoms_within_3.5_Å_xyz": "H 0.00 0.00 0.00; Zn -1.36 -0.88 0.64; In -0.75 1.96 0.11; O -2.05 0.70 1.47; O -1.27 -2.38 -0.70; O -1.31 1.57 -1.94; Zn -0.61 -1.58 -2.35; O 1.08 2.51 -1.00; O 1.36 -2.07 -1.65; Ga 0.50 1.46 -2.57; O 2.56 0.98 1.27; O -0.89 -2.38 1.88; O 0.19 2.46 2.07; In 0.58 -3.18 0.04; Zn 2.91 -0.93 1.39; In 2.97 1.54 -0.68; In -0.90 0.95 3.21", "H's_wavenumbers_cm⁻¹": [1212, 888, 600], "highest_filled_Kohn–Sham_level_with_over_8%_on_H,_where_near_or_over_the_valence_edge_eV": {"r²SCAN": -1.15, "HSE06": -2.07, "DD-PBE0": -3.0, "HISS": -2.88, "HSE06, relaxed": -2.08}, "formation_energy_eV": {"r²SCAN": 1.31, "HSE06": 1.2, "DD-PBE0": 0.8, "HISS": 0.89, "HSE06, relaxed": 1.17}, "of_which_the_images'_correction_in_r²SCAN_eV": 0.09, "to_add_for_a_free_energy_eV": {"for its H, against 0.05 bar of H₂": {"100 °C": 0.28}}}, {"charge": "−1", "searched_as": "a hydroxyl beside two trapped electrons", "starting_structures": "99, of which 43 gave electrons to the conduction band, 14 went to another place or bonding and 2 trapped their charge elsewhere in the film", "hydrogen_is": "a hydroxyl", "hydrogen": [{"nearest_O_Å": 0.969, "next_O_Å": 2.47, "between_those_O_Å": 3.0, "nearest_O's_metals": "Zn at 2.08 Å (4 O), In at 2.22 Å (6 O), Zn at 2.26 Å (5 O)", "Bader_charge_e": 0.56}], "trapped_electrons": {"of_the_highest_filled_level": "In with 4 O has 20% (and gains 0.65 e), In with 5 O has 15% (and gains 0.46 e)", "closest_of_those_metals": "In–In at 2.84 Å, against 3.55 in the perfect film"}, "from_the_chosen_site_Å": 2.85, "film's_change": {"furthest_move": "O by 1.72 Å", "move_over_0.5_Å": "4 O, 1 Zn and 1 In", "bonds_broken": "3 In–O, 1 Ga–O and 1 Zn–O", "bonds_made": "1 In–O, 1 Ga–O and 3 Zn–O"}, "atoms_within_3.5_Å_xyz": "H 0.00 0.00 0.00; O -0.65 -0.71 -0.11; Zn -0.03 -1.42 1.93; O 0.76 0.29 2.34; Zn 0.32 -2.15 -1.26; O -1.46 1.68 1.26; In -2.50 0.53 -0.05; O 0.92 -2.63 0.62; O -1.71 1.29 -1.91; O 0.55 2.73 -0.86; Zn 0.12 2.67 1.26; O 2.75 0.09 -1.19; O 0.71 -1.19 -2.93; Ga -0.21 2.23 -2.60; In 2.52 2.19 -0.96", "H's_wavenumbers_cm⁻¹": [3696, 866, 627], "trapped_electrons'_Kohn–Sham_level_eV": {"r²SCAN": -0.52, "HSE06": -1.17, "DD-PBE0": -2.02, "HISS": -1.72, "HSE06, relaxed": -1.18}, "formation_energy_eV": {"r²SCAN": 0.97, "HSE06": 0.79, "DD-PBE0": 0.41, "HISS": 0.61, "HSE06, relaxed": 0.78}, "of_which_the_images'_correction_in_r²SCAN_eV": 0.09, "relaxed_at_+1,_in_r²SCAN_at_the_lower_cutoff": {"over_the_form_given_at_+1_eV": 0.72, "film's_furthest_atom_from_its_first_place_Å": 1.23}}], "level_(+1/−1)_from_the_conduction_edge_eV": {"r²SCAN": 0.85, "HSE06": 0.68, "DD-PBE0": 0.3, "HISS": 0.49, "HSE06, relaxed": 0.65}, "that_level_with_each_form_at_−1_eV": {"searched as H⁻ on metal": {"r²SCAN": 1.01, "HSE06": 0.88, "DD-PBE0": 0.49, "HISS": 0.63, "HSE06, relaxed": 0.85}, "searched as a hydroxyl beside two trapped electrons": {"r²SCAN": 0.85, "HSE06": 0.68, "DD-PBE0": 0.3, "HISS": 0.49, "HSE06, relaxed": 0.65}}, "stable_charge_at_the_conduction_edge,_before_any_hop": {"r²SCAN": "+1", "HSE06": "+1", "DD-PBE0": "+1", "HISS": "+1", "HSE06, relaxed": "+1"}, "those_methods_agree_on_it": true, "notes": ["At charge +1, it settled outside the places or the bonding that were searched, and the values are for where it went.", "At charge +1, the film doesn't go back once the defect is undone, but in r²SCAN stays 0.08 eV over where it began.", "In the first form at −1, the film doesn't go back once the defect is undone, but in r²SCAN stays 0.08 eV over where it began."], "note_on_the_runs": "A run of rough relaxations has up to four, with the time of all and the steps of the longest.", "run_times": ["rough r²SCAN relaxations of a search, in our DFT code, 46 runs (168 to 169 atoms): 65 to 2,967 s each on 4 vCPUs (AMD EPYC, Intel Xeon).", "relaxations with a learned potential, and not DFT, 2 runs (169 atoms): 6 to 9 s each on one shared H100.", "rough r²SCAN relaxations of a search, in our DFT code, 14 runs (168 to 169 atoms): 47 to 505 s each on 8 vCPUs (AMD EPYC).", "r²SCAN relaxation and single point, in our DFT code, 7 runs (168 to 169 atoms): 148 to 676 s each on 8 vCPUs (AMD EPYC, Intel Xeon).", "single points in HSE06, DD-PBE0, HISS, with the search for lower states, in our DFT code, 2 runs (169 atoms): 41 to 46 s each on one H200.", "HSE06 relaxation and single point, in our DFT code, 3 runs (168 to 169 atoms): 22 to 28 s each on one H200.", "r²SCAN force constants by finite differences, in our DFT code, 3 runs (169 atoms): 221 to 1,251 s each on 8 vCPUs (AMD EPYC, Intel Xeon).", "the molecule H₂ in each method, in our DFT code (2 atoms): 114 s on 8 vCPUs (AMD EPYC).", "single points in HSE06, DD-PBE0, HISS, with the search for lower states, in our DFT code, 2 runs (168 to 169 atoms): 44 to 45 s each on one H100.", "HSE06 relaxation and single point, in our DFT code (169 atoms): 25 s on one H100.", "single points in r²SCAN, HSE06, DD-PBE0, HISS, with the search for lower states, in our DFT code (168 atoms): 114 s on one H200.", "single points in HSE06, with the search for lower states, in our DFT code (168 atoms): 34 s on one H200."]}